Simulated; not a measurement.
{"formula": "Cs3AlTe3", "space_group": "P2_1/c", "property": "surface energy and band edges", "of": {"face": "(1 0 -1)", "termination": "Te, with Cs at 0.12 Å, Cs at 1.07 Å, Cs at 1.51 Å and Al at 2.55 Å beneath it as cut"}, "method": {"name": "r²SCAN+rVV10 on a slab, with HSE06 for the band edges that are marked so", "program": "dft", "known_error": "In our tests on ten faces, ionisation energies were on average 0.4 eV off in HSE06 and 0.8 in r²SCAN, and up to 1.1 and 1.7 too low (MgO), and seven faces' affinities 0.3 and 0.4 eV off on average, and up to 0.9 and 1.2; the surface energy is untested."}, "notes": ["The band edges are the crystal's own, and leave out the face's states in the gap.", "The cut isn't flat, but goes round some atoms.", "The cut breaks 14.2 Cs–Te (3.80 to 4.25 Å) bonds per nm², for the two new faces together.", "The slab is bare and stoichiometric. A learned potential (PET-OMat) chose its cut and starting positions, from which r²SCAN+rVV10 relaxed it, with its middle held. A reconstruction may have been missed.", "The remaining notes are on the crystal's structure and ground state.", "The gap in r²SCAN+rVV10 is typically 20 to 30% too narrow, by our tests.", "With spin–orbit coupling a gap in r²SCAN+rVV10 is usually too narrow, so it needn't be nearer the real one than the gap without."], "caution": "The crystal's structure or ground state is in some doubt; see the notes after the results.", "values": {"surface_energy_J_per_m2": 0.28, "ionisation_energy_eV": 3.85, "electron_affinity_eV": 1.22, "ionisation_energy_hse06_eV": 4.14, "electron_affinity_hse06_eV": 1.08, "gap_at_face_eV": 2.41, "filled_surface_states_above_valence_top_eV": 0.23, "tensile_surface_stress_averaged_over_directions_N_per_m": 0.0, "outer_atoms_move_out_from_slab_middle_A": {"Te": -0.02}}, "structure": {"cell": {"a": 9.04, "b": 14.28, "c": 11.875, "beta": 125.96}, "sites": [["Cs", "4e", 0.1239, 0.1232, 0.4896], ["Cs", "4e", 0.1445, 0.0825, 0.8861], ["Cs", "4e", 0.3795, 0.6853, 0.5879], ["Al", "4e", 0.4304, 0.0602, 0.3401], ["Te", "4e", 0.1405, 0.1659, 0.1925], ["Te", "4e", 0.3595, 0.6099, 0.8887], ["Te", "4e", 0.3865, 0.5634, 0.2656]], "relaxed_in": "r²SCAN+rVV10", "starting_structure": "a measured one from the Crystallography Open Database", "slab": {"atoms": 84, "thickness_A": 26.5, "surface_cell": {"a": 9.83, "b": 14.28, "gamma": 90.0}}}, "ground_state": {"method": "r²SCAN+rVV10", "program": "dft", "energy_above_hull_meV_per_atom": 0, "magnetic_order": "none"}, "notes_on_the_results": {"notes": ["The values leave out spin–orbit coupling, which takes the crystal's gap from 2.63 to 2.53 eV, and can move both band edges.", "The remaining notes are on the crystal's structure and ground state.", "The ground state's band edges weren't searched for again with spin–orbit coupling, so its gap with that may be too wide."]}, "run_times": {"this_property": ["The learned potential PET-OMat, first guess at the structure, which DFT may not use (28 atoms): 12 s on 4 vCPUs (Intel Xeon).", "The learned potential PET-OMat, screening and relaxations of candidate slabs, 3 runs (at most 128 atoms): from 76 s (1 face) to 7.5 min (15 faces) on 16 vCPUs (AMD EPYC), summing to 11 min.", "r²SCAN+rVV10 relaxation in a fixed cell, 9 runs (4 k-points, cell with vacuum): from 32 s (28 atoms, 5 steps) to 4.4 min (84 atoms, 5 steps) on 16 vCPUs (Intel Xeon), summing to 17 min.", "r²SCAN+rVV10 single point, 15 runs: from 15 s (28 atoms, 18 k-points) to 3.3 min (84 atoms, 6 k-points, cell with vacuum) on 16 vCPUs, summing to 15 min.", "r²SCAN+rVV10 single point with band energies, 6 runs: from 18 s (28 atoms, 8 k-points, bands at 1 k-point) to 6.9 min (84 atoms, 6 k-points, bands at 12 k-points, cell with vacuum) on 16 vCPUs, summing to 20 min.", "HSE06 single point with band energies (28 atoms, 4 k-points, bands at 4 k-points): 1.7 min on 32 vCPUs (Intel Xeon).", "HSE06 single point, 3 runs (cell with vacuum): from 1.7 min (28 atoms, 4 k-points) to 4.2 min (56 atoms, 2 k-points) on 16 vCPUs (Intel Xeon), summing to 9.4 min.", "Together these used 20 vCPU-hours.", "These runs were for 5 cuts of its faces together."]}}